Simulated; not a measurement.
{"formula": "YMgFe4", "space_group": "F-43m", "property": "orbital make-up of the electronic states", "method": {"name": "r²SCAN, with Löwdin's projections of the states", "program": "our DFT code", "known_error": "In our tests on 61 crystals, our DFT code and VASP agreed within 0.05 eV on a centre and 1 point on a share nine times in ten, but another choice of orbitals often changes a share by 10 to 60% of itself, and typically moves a centre by 0.1 eV, or by 0.3 for an early metal's d and 0.7 for a metal's p."}, "notes": ["Our DFT code projects the states on free atoms' orbitals, made orthogonal by Löwdin's method, and our own script averages over energy, so counts and shares are approximate.", "A shell's centre is the mean energy of the middle 80% of its filled states, over all its element's atoms, and its marks are the means around their 10% and 90% points. Its count includes its share of the bonds, so a formally empty shell has one too.", "Energies are from the Fermi level, and states are counted down to −12 eV, or −17 for Y 4d. A shell may have gaps between its marks, so its centre is a mean and needn't be a level. Weight in a distant band can pull a mark far out, and the centre too.", "Densities of states are of both spins, and are converged to about 5%, except beside narrow peaks and in dips. Those at the Fermi level are averaged over about 0.1 eV, so beside a steep edge they take in its tail.", "The rest of the states lies in shells that aren't named, such as most elements' outer s, or in no orbital, as between the atoms. Most metals' empty p shells aren't projected on, so their neighbours' counts and shares take in part of that weight.", "The d shell of Y is wide enough to take in part of the neighbours' states, so its weight in the filled states and at the Fermi level can be too high.", "The remaining notes are on the crystal's structure and ground state.", "r²SCAN puts the magnetic metals Cr, Fe and Co too low in energy beside many of their compounds, so one that has been made can seem unstable, most of all where that element is among its competing phases.", "r²SCAN can give a metal moments that are too large, or that the real one lacks, and can choose the wrong order."], "values": {"filled_shells": {"Y 4d": {"electrons_per_atom": 2.7, "centre_eV": -2.14, "lower_mark_eV": -4.3, "upper_mark_eV": -0.4}, "Fe 3d": {"electrons_per_atom": 6.8, "centre_eV": -2.37, "lower_mark_eV": -4.0, "upper_mark_eV": -0.7}}, "states_at_the_fermi_level_per_eV_per_atom": 0.57, "mean_states_per_eV_per_atom_in_ranges_from_the_fermi_level": {"−1.5 to 0 eV": 1.18, "−0.3 to 0 eV": 0.57, "0 to 0.3 eV": 0.98, "0 to 1.5 eV": 0.69}, "shares_at_the_fermi_level_percent": {"Fe 3d": 63, "Y 4d": 12, "the rest": 25}, "states_at_the_fermi_level_per_eV_per_atom_of_its_element": {"Y 4d": 0.4, "Fe 3d": 0.54}}, "structure": {"cell": {"a": 7.217}, "sites": [["Y", "4a", 0, 0, 0], ["Mg", "4c", 0.25, 0.25, 0.25], ["Fe", "16e", 0.6254, 0.6254, 0.6254]], "relaxed_in": "r²SCAN", "starting_structure": "a calculated one, made by putting other elements into a structure from the Materials Project or the Crystallography Open Database and relaxing it with the learned potential PET-OMat"}, "ground_state": {"method": "r²SCAN", "program": "our DFT code", "energy_above_hull_meV_per_atom": 108, "magnetic_order": "ferromagnetic"}, "notes_on_the_results": {"notes": ["Within 1.5 eV of the Fermi level the density of states, per eV and atom and averaged over about 0.1 eV, is highest (1.88) at −0.95 eV. It stays above half of that from −1.28 to −0.38 eV. Within 1.5 eV of the Fermi level it is lowest (0.47) at +0.70 eV."]}, "run_times": {"this_property": ["Our DFT code, r²SCAN single point with density of states (6 atoms, 9×9×9 k-mesh, 16×16×16 k-mesh for the density of states, spin-polarised): 2.2 min on 4 vCPUs (Intel Xeon)."]}}